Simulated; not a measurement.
{"formula": "MgRuCuGa", "space_group": "Pmmm", "property": "Bader charges", "method": {"name": "r²SCAN, with Bader's analysis of the density", "program": "our DFT code", "known_error": "In our tests on over 100 crystals, our DFT code's and VASP's mean charges of an element differed by 0.01 e in the median, and by about 0.3 e at most, in perchlorates, where our DFT code's match a calculation with all the electrons."}, "notes": ["A Bader charge is not an oxidation state: in a salt it's usually smaller, and in an alloy it also counts how the atoms share the space.", "Our own script averages the atoms' charges, and gives any maximum of the density on a bond between two like atoms of a non-metal or metalloid to those atoms.", "Electrons between the atoms, as in an electride, count as an atom's unless the density has a maximum there."], "structure": {"cell": {"a": 3.21, "b": 4.085, "c": 4.209}, "sites": [["Mg", "1a", 0, 0, 0], ["Ru", "1d", 0.5, 0, 0.5], ["Cu", "1f", 0.5, 0.5, 0], ["Ga", "1g", 0, 0.5, 0.5]], "relaxed_in": "r²SCAN", "starting_structure": "a calculated one from the Alexandria database"}, "values": {"mean_charges_e": {"Mg": 1.59, "Ru": -1.13, "Cu": -0.55, "Ga": 0.09}, "mean_basin_volumes_Å3": {"Mg": 5.0, "Ru": 20.6, "Cu": 15.6, "Ga": 14.1}}, "ground_state": {"method": "r²SCAN", "program": "our DFT code", "energy_above_hull_meV_per_atom": 37, "magnetic_order": "none"}, "run_times": {"this_property": ["Our DFT code, r²SCAN single point with Bader charges (4 atoms, 3,584 k-points): 37 s on 4 vCPUs (AMD EPYC)."]}}